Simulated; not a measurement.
{"formula": "Y2Pt4Zn3Ga", "space_group": "P-4m2", "property": "relaxed structure and formation energy", "method": {"name": "r²SCAN", "program": "our DFT code", "known_error": "On alloys and other crystals with few anions or none in our tests, it missed measured formation enthalpies by 0.05 eV per atom and volumes by 1.5% on average. Its competing phases and elements may have used any of our builds. Put on one zero, their energies agreed within 0.13 meV per atom in nine of ten, but about one magnetic run in fifty ended in another state."}, "notes": ["A learned potential took the relaxation's first steps, and DFT finished it. No distortion of lower symmetry was looked for, except any that an order of spins or orbitals brings, so the crystal may be unstable against one.", "The values with spin–orbit coupling rest on a further run, with no atom moved. All the others leave it out. In our tests on six compounds, our DFT code and VASP differed by 0.01 eV per atom on average in the coupling's effect on the formation energy.", "The hull is built from a list of measured and predicted phases of these elements, in the same method. Most of those were relaxed by a learned potential and then loosely by DFT, which in a few left the potential's cell as it was.", "In our tests the cohesive energies of 22 transition metals missed by 0.4 eV per atom on average, and a compound carries its elements' errors in proportion.", "The states at the Fermi level are averaged over about 0.1 eV.", "A label such as Pt1 counts that element's sites, in the structure's order.", "The formation energy is relative to hcp Y (ferromagnetic in r²SCAN, unlike the real metal; the moments lower that metal by about 40 meV per Y atom), fcc Pt, hcp Zn and α-Ga.", "Our list of phases has no other structure of this formula, so none was compared."], "values": {"formation_energy_eV_per_atom": -0.889, "energy_above_hull_meV_per_atom": 62, "cohesive_energy_eV_per_atom": 4.71, "band_gap_eV": 0.0, "states_at_fermi_level_per_eV_per_atom": 0.46, "unenhanced_sommerfeld_coefficient_mJ_per_K2_per_mol_of_atoms": 1.09, "density_g_per_cm3": 11.24, "volume_Å3_per_atom": 18.09, "magnetic_order": "none", "formation_energy_with_spin_orbit_eV_per_atom": -0.868, "band_gap_with_spin_orbit_eV": 0.0, "states_at_fermi_level_with_spin_orbit_per_eV_per_atom": 0.47, "dimensions_of_bonding": 3, "is_polar": false, "nearest_neighbours_Å": {"Pt–Zn": 2.45, "Pt–Ga": 2.54, "Y–Zn": 3.11}, "neighbours": {"Y": "6 Zn (4 at 3.11 and 2 at 3.47 Å), 8 Pt (4 at 3.17 and 4 at 3.31 Å) and 2 Ga at 3.47 Å", "Pt1 and Pt2": "4 Zn at 2.51 Å, 4 Pt at 2.89 Å and 4 Y at 3.31 Å [distorted cuboctahedron]", "Pt3": "3 Zn (1 at 2.45 and 2 at 2.54 Å), 2 Ga at 2.54 Å and 4 Y at 3.17 Å", "Zn1": "4 Pt at 2.54 Å, 4 Ga at 2.89 Å and 4 Y at 3.47 Å [distorted cuboctahedron]", "Zn2": "5 Pt (1 at 2.45 and 4 at 2.51 Å) and 4 Y at 3.11 Å", "Ga": "4 Pt at 2.54 Å, 4 Zn at 2.89 Å and 4 Y at 3.47 Å [distorted cuboctahedron]"}, "lowest_mixture_of_other_formulas": [{"formula": "Y2Pt4Zn3", "space_group": "Cmce", "share_of_atoms": 0.35, "formation_energy_eV_per_atom": -0.977, "structure_is_from": "OQMD"}, {"formula": "YPt2Zn3", "space_group": "P6/mmm", "share_of_atoms": 0.333, "formation_energy_eV_per_atom": -0.805, "structure_is_from": "OQMD"}, {"formula": "Y4Pt7Ga6", "space_group": "Im-3m", "share_of_atoms": 0.283, "formation_energy_eV_per_atom": -1.127, "structure_is_from": "our own calculations"}, {"formula": "PtZn", "space_group": "P4/mmm", "share_of_atoms": 0.033, "formation_energy_eV_per_atom": -0.632, "structure_is_from": "the Materials Project"}], "energy_above_that_mixture_meV_per_atom": 62}, "structure": {"cell": {"a": 4.088, "c": 10.824}, "sites": [["Y", "2g", 0, 0.5, 0.2404], ["Pt", "1a", 0, 0, 0], ["Pt", "1b", 0.5, 0.5, 0], ["Pt", "2g", 0, 0.5, 0.6396], ["Zn", "1c", 0.5, 0.5, 0.5], ["Zn", "2g", 0, 0.5, 0.8657], ["Ga", "1d", 0, 0, 0.5]], "relaxed_in": "r²SCAN", "before_relaxation": {"source": "a calculated one from the Alexandria database", "space_group": "P-4m2", "cell": {"a": 4.172, "c": 10.699}, "sites": [["Y", "2g", 0, 0.5, 0.2402], ["Pt", "1a", 0, 0, 0], ["Pt", "1b", 0.5, 0.5, 0], ["Pt", "2g", 0, 0.5, 0.6373], ["Zn", "1c", 0.5, 0.5, 0.5], ["Zn", "2g", 0, 0.5, 0.8659], ["Ga", "1d", 0, 0, 0.5]]}}, "notes_on_the_results": {"notes": ["No lower state came from starting with parallel or opposed spins."]}, "run_times": {"relaxation_and_ground_state": ["The learned potential PET-MAD, first guess at the structure, which DFT may not use (10 atoms): 11 s on 4 vCPUs (Intel Xeon).", "Our DFT code, r²SCAN single point, 8 runs (10 atoms): from 13 s (216 k-points, light settings) to 50 s (486 k-points) on 4 vCPUs (Intel Xeon), summing to 4.0 min.", "Our DFT code, r²SCAN single point, 4 runs (20 atoms, spin-polarised, light settings): from 21 s to 37 s (both of those: 108 k-points) on 16 vCPUs, summing to 1.9 min.", "Our DFT code, r²SCAN relaxation (10 atoms, 200 k-points, 5 steps): 33 s on 4 vCPUs (Intel Xeon).", "Our DFT code, r²SCAN relaxation (10 atoms, 486 k-points, 4 steps): 10 s on 16 vCPUs (AMD EPYC).", "Our DFT code, r²SCAN single point with band energies (10 atoms, 256 k-points, bands at 126 k-points): 15 s on 16 vCPUs (AMD EPYC).", "Our DFT code, r²SCAN single point with density of states (10 atoms, 147 k-points, 1,176-point k-mesh for the density of states): 78 s on 4 vCPUs (Intel Xeon).", "Our DFT code, r²SCAN+SOC single point with density of states (10 atoms, 147 k-points, 1,176-point k-mesh for the density of states): 39 s on 16 vCPUs (Intel Xeon).", "Together these used 71 vCPU-minutes."]}}